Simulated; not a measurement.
{"formula": "BaHI2", "space_group": "C2/m", "property": "effective masses", "method": {"name": "r²SCAN+rVV10 without spin–orbit coupling or phonons, as the bare bands' conductivity masses, averaged over each edge's carriers at 300 K", "program": "The DFT code and BoltzTraP2 26.3.1", "known_error": "In our tests against HSE06 with spin–orbit coupling, r²SCAN's mean masses were 8% off for the electrons of 12 semiconductors and 13% off for the holes of nine, which were mostly too light."}, "notes": ["A carrier's mass is the harmonic mean over directions.", "The distance to the next band is the least at one k-point, among the states within 0.1 eV of the edge.", "Spin–orbit coupling on its heavy atoms can change the masses markedly.", "Coordinates of k are in the reciprocal axes of the conventional cell.", "The remaining notes are on the crystal's structure and ground state.", "The gap of a halide in r²SCAN+rVV10 is typically 25 to 35% too narrow, by our tests.", "With spin–orbit coupling a gap in r²SCAN+rVV10 is usually too narrow, so it needn't be nearer the real one than the gap without."], "caution": "The crystal's structure or ground state is in some doubt; see the notes after the results.", "values": {"electron_mass_mₑ": 0.77, "electron_masses_by_direction_mₑ": {"along b": 0.51, "at 9° from a": 0.75, "at 9° from the normal to the ab plane": 1.6}, "electron_density_of_states_mass_mₑ": 0.93, "effective_density_of_conduction_states_at_300_K_per_cm3": 2.3e+19, "conduction_bottom_at": "zone-boundary point k = (1, 0, −0.5)", "distance_to_the_next_conduction_band_eV": 0.3, "hole_mass_mₑ": 1.3, "hole_masses_by_direction_mₑ": {"at 12° from the normal to the bc plane": 0.73, "along b": 1.5, "at 12° from c": 3.1}, "hole_density_of_states_mass_mₑ": 1.4, "effective_density_of_valence_states_at_300_K_per_cm3": 4.2e+19, "valence_top_at": "Γ", "distance_to_the_next_valence_band_eV": 0.14}, "structure": {"cell": {"a": 15.909, "b": 5.173, "c": 8.833, "beta": 121.76}, "sites": [["Ba", "4i", 0.2274, 0, 0.2294], ["H", "4i", 0.0011, 0, 0.9585], ["I", "4i", 0.1302, 0, 0.7764], ["I", "4i", 0.3867, 0, 0.6859]], "relaxed_in": "r²SCAN+rVV10", "starting_structure": "a calculated one from the Open Quantum Materials Database"}, "ground_state": {"method": "r²SCAN+rVV10", "program": "dft", "energy_above_hull_meV_per_atom": 67, "magnetic_order": "none"}, "notes_on_the_results": {"notes": ["The remaining notes are on the crystal's structure and ground state.", "The crystal's relaxation began in space group P-1 with 8 atoms in the primitive cell, and ended within 0.03 Å of the higher symmetry of space group C2/m.", "The crystal's strongest bonds, judged by their lengths, formed layers before its relaxation, and now form a three-dimensional network."]}, "run_times": {"this_property": ["r²SCAN+rVV10 single point with band energies, 5 runs (8 atoms, 36 k-points): from 6 s (bands at 101 k-points) to 17 s (bands at 320 k-points) on 16 vCPUs (Intel Xeon), summing to 60 s.", "BoltzTraP2, band interpolation and Boltzmann transport (8 atoms, 6 bands, 629 irreducible k-points): 10 s on 4 vCPUs (AMD EPYC).", "Together these used 17 vCPU-minutes."]}}